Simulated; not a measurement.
{"formula": "Ba2TiSe3S", "space_group": "Immm", "property": "Seebeck coefficient against doping and temperature", "of": {"carriers": "electrons"}, "method": {"name": "Boltzmann equation at a constant relaxation time, on HSE06's bands with spin–orbit coupling, as our own script fitted them to its levels and r²SCAN's", "program": "The DFT code and BoltzTraP2 26.3.1", "known_error": "In our tests on five undoped semimetals at 300 K, it had the wrong sign in two, and missed the measured coefficients by 8 to 79 μV/K, while it gave another, Fe₂VAl, a false gap of about 1 eV. In later tests with the DFT code on ScAs and WSi₂, whose bands overlap by over 1 eV, it had the right signs, and missed their small coefficients by up to 7 μV/K. In our tests on 16 doped crystals with gaps under 1 eV in r²SCAN, it missed 66 measured coefficients by 20 μV/K in the median, and nine in ten by under 70. Our checks add no k-points between the lines that a note describes, so a value can occasionally be off by several times what they show, above all where many bands cross near an edge, as in a supercell."}, "notes": ["The undoped values hang on the gap, and the coefficient above all on the assumption that electrons and holes have the same relaxation time. At 300 K they hold only for a perfect crystal, since a real one's defects can outnumber so few carriers.", "Each mass is that of one parabolic band with as many electrons and the same conductivity or Seebeck coefficient. Those are of the electrons alone, and count the undoped crystal's own among them.", "While one sign of carrier conducts, the coefficient depends on how the relaxation time changes with energy, and not on its length. The second set of values has scattering in proportion to the density of states, which in doped crystals missed measurements by more, nearly always falling short, and sometimes had the wrong sign.", "The highest power factor is sought among the dopings of 10¹⁷ to 10²¹ per cm³ that give the coefficient the carriers' own sign, and leave the Fermi level within 0.5 eV of the gap.", "Doping only moves the Fermi level in the static crystal's bands, which is crude at 10²¹ per cm³. Phonon drag and polarons are left out, and whether the crystal can be so doped or so heated isn't calculated."], "caution": "Some of these results are doubtful; see the notes after them.", "structure": {"cell": {"a": 4.757, "b": 4.969, "c": 16.338}, "sites": [["Ba", "4i", 0, 0, 0.3589], ["Ti", "2a", 0, 0, 0], ["Se", "2d", 0.5, 0, 0.5], ["Se", "4i", 0, 0, 0.1612], ["S", "2b", 0, 0.5, 0.5]], "relaxed_in": "r²SCAN+rVV10", "starting_structure": "a calculated one from the Alexandria database"}, "values": {"net_doping_per_cm3": [1e+18, 1e+19, 1e+20, 1e+21], "seebeck_coefficient_microvolt_per_K": {"300 K": [-428, -231, -52, null], "600 K": [-243, -277, -99, null], "900 K": [-130, -185, -131, null]}, "seebeck_coefficient_with_scattering_by_density_of_states_microvolt_per_K": {"300 K": [-421, -224, -39, null], "600 K": [-351, -271, -80, null], "900 K": [-257, -244, -110, null]}, "seebeck_coefficient_by_axis_microvolt_per_K": {"a": {"300 K": [-428, -231, -51, null], "600 K": [-316, -281, -98, null], "900 K": [-196, -222, -131, null]}, "b": {"300 K": [-428, -231, -53, null], "600 K": [-268, -280, -100, null], "900 K": [-149, -197, -133, null]}, "c": {"300 K": [null, null, null, null], "600 K": [584, null, null, null], "900 K": [480, 515, null, null]}}, "conductivity_over_relaxation_time_1e18_per_ohm_m_s": {"300 K": [0.12, 1.2, 10, null], "600 K": [0.3, 1.1, 9.7, null], "900 K": [1.5, 1.9, 9.1, null]}, "conductivity_over_relaxation_time_by_axis_1e18_per_ohm_m_s": {"a": {"300 K": [0.2, 2.0, 17, null], "600 K": [0.46, 1.9, 16, null], "900 K": [2.2, 3.0, 15, null]}, "b": {"300 K": [0.16, 1.6, 14, null], "600 K": [0.4, 1.5, 13, null], "900 K": [1.9, 2.5, 12, null]}, "c": {"300 K": [null, null, null, null], "600 K": [0.052, null, null, null], "900 K": [0.3, 0.2, null, null]}}, "undoped_seebeck_coefficient_microvolt_per_K": {"300 K": -315, "600 K": -170, "900 K": -120}, "undoped_seebeck_coefficient_with_scattering_by_density_of_states_microvolt_per_K": {"300 K": -417, "600 K": -340, "900 K": -257}, "undoped_seebeck_coefficient_by_axis_microvolt_per_K": {"a": {"300 K": -548, "600 K": -276, "900 K": -191}, "b": {"300 K": -420, "600 K": -204, "900 K": -141}, "c": {"300 K": 837, "600 K": 560, "900 K": 476}}, "undoped_conductivity_over_relaxation_time_1e18_per_ohm_m_s": {"300 K": 0.0026, "600 K": 0.26, "900 K": 1.5}, "undoped_conductivity_over_relaxation_time_by_axis_1e18_per_ohm_m_s": {"a": {"300 K": 0.0036, "600 K": 0.37, "900 K": 2.1}, "b": {"300 K": 0.0032, "600 K": 0.33, "900 K": 1.9}, "c": {"300 K": 0.001, "600 K": 0.07, "900 K": 0.32}}, "undoped_carriers_of_each_sign_per_cm3": {"300 K": 1.6e+16, "600 K": 1.7e+18, "900 K": 1.1e+19}, "fermi_level_above_the_conduction_band_bottom_eV": {"300 K": [-0.07, -0.01, 0.12, null], "600 K": [-0.15, -0.06, 0.11, null], "900 K": [-0.13, -0.09, 0.09, null]}, "conductivity_mass_in_electron_masses": {"300 K": [0.24, 0.24, 0.27, null], "600 K": [0.26, 0.26, 0.29, null], "900 K": [0.28, 0.29, 0.31, null]}, "seebeck_mass_in_electron_masses": {"300 K": [0.6, 0.58, 0.38, null], "600 K": [0.48, 0.47, 0.38, null], "900 K": [0.42, 0.41, 0.37, null]}, "highest_power_factor_over_relaxation_time_1e10_W_per_m_K2_s": {"300 K": 7.0, "600 K": 12, "900 K": 16}, "doping_at_that_power_factor_per_cm3": {"300 K": 2e+19, "600 K": 4e+19, "900 K": 7e+19}, "seebeck_coefficient_at_that_power_factor_microvolt_per_K": {"300 K": -170, "600 K": -174, "900 K": -155}, "gap_of_these_bands_eV": 0.36}, "ground_state": {"method": "r²SCAN+rVV10", "program": "dft", "energy_above_hull_meV_per_atom": 25, "magnetic_order": "none"}, "notes_on_the_results": {"notes": ["The bands are r²SCAN's, corrected by a fit to HSE06's own levels at 47 k-points. Near the edges the fit misses a point that is left out of it by about 4 meV, on average.", "The bands have a gap of 0.36 eV, against a gap of 0.01 eV in r²SCAN with spin–orbit coupling. HSE06 was made self-consistent on a thin k-mesh, which can widen a narrow gap by about 0.05 eV.", "Within 0.3 eV of their bottom, the conduction bands have minima at Γ (one valley).", "The sums count the calculated bands' states within 1.2 eV of the band edges, with BoltzTraP2's limit on the Fermi function's argument (fd._FD_XMAX) set to 60. For the second set, our script finds the mean squared velocity at each energy in bins of 0.005 meV, on up to eight randomly shifted k-meshes.", "BoltzTraP2 interpolated the bands from 774 k-points that symmetry leaves distinct, and misses further points near the edges by about 1 meV. The crystal's lattice planes lie up to 8.2 Å apart, so each k-point near a band edge was put on a line of 16 across the zone, at right angles to those planes. As a check, the sums were repeated with lines of half as many, and with a Fourier series that is smoother from one line to the next, each time with other random shifts. That changes the given tables of Seebeck coefficients and conductivities by 4% or less, with a coefficient's size taken as at least 86 μV/K and at most 500. Any that it changes by over 5%, or doesn't give, is null, as is an axis's coefficient wherever its conductivity is. So is any mass or power factor that rests on one, or itself changes by over 10%, or whose best doping isn't settled. The values along an axis are null wherever it conducts under 2% as well as the best, since the fit's errors of a few meV can exceed the bands' own dispersion along it.", "If the real crystal has a gap, even HSE06 may leave it too narrow or closed, since the structure was relaxed without one, which can move the bonds that set it.", "The undoped crystal's own electrons and holes change the coefficient by 10 μV/K or more up to 10¹⁹ per cm³ at 600 K and up to 10¹⁹ at 900 K, and the second set's often at heavier doping and lower temperature too. Those values hang on the gap, and on giving electrons and holes the same relaxation time.", "A Seebeck coefficient is also null where the Fermi level would lie over 0.5 eV beyond the gap, which wasn't calculated.", "The values without an axis are for grains of all orientations side by side. It can conduct under 5% as well along c as it does at best, so the coefficient there is of little use, and a few carriers of the other sign can set it.", "The remaining notes are on the crystal's structure and ground state.", "The ground state's bands, in r²SCAN+rVV10, touch or overlap only slightly, and that functional can close a real gap."]}, "run_times": {"this_property": ["r²SCAN single point, 2 runs (7 atoms): 9 s (64 k-points) and 22 s (480 k-points) on 4 vCPUs (AMD EPYC).", "r²SCAN single point with band energies, 2 runs (7 atoms, 240 k-points): 14 s (bands at 627 k-points) and 21 s (bands at 221 k-points) on 16 vCPUs.", "r²SCAN single point with band energies (7 atoms, 240 k-points, bands at 9 k-points): 13 s on 4 vCPUs (AMD EPYC).", "r²SCAN+SOC single point with band energies, 7 runs (7 atoms, 288 k-points): from 10 s (bands at 42 k-points) to 1.7 min (bands at 114 k-points) on 16 vCPUs, summing to 4.7 min.", "Gaussian-process model of a hybrid's correction to the bands, 3 runs: 1 to 2 s each on 4 vCPUs (AMD EPYC), summing to 5 s.", "HSE06+SOC single point with band energies, 2 runs (7 atoms, 25 k-points, light settings): 90 s (bands at 17 k-points) and 98 s (bands at 21 k-points) on 16 vCPUs (Intel Xeon).", "r²SCAN+SOC single point with band energies, 3 runs (7 atoms, 288 k-points, bands at 148 k-points): 26 to 38 s each on 16 vCPUs (Intel Xeon), summing to 92 s.", "BoltzTraP2, band interpolation and Boltzmann transport, 3 runs (7 atoms, 8 bands): from 29 s to 49 s (both of those: 774 irreducible k-points) on 4 vCPUs (AMD EPYC), summing to 2.0 min.", "BoltzTraP2, band interpolation and search for valleys (7 atoms, 8 bands, 336 irreducible k-points): 16 s on 4 vCPUs (AMD EPYC).", "Together these used 2.9 vCPU-hours."]}}